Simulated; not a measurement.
{"formula": "BaSr11Al4O16F4", "space_group": "P422", "property": "orbital make-up of the electronic states", "method": {"name": "r²SCAN, with Löwdin's projections of the states", "program": "our DFT code", "known_error": "In our tests on 61 crystals, our DFT code and VASP agreed within 0.05 eV on a centre and 1 point on a share nine times in ten, but another choice of orbitals often changes a share by 10 to 60% of itself, and typically moves a centre by 0.1 eV, or by 0.3 for an early metal's d and 0.7 for a metal's p."}, "notes": ["Our DFT code projects the states on free atoms' orbitals, made orthogonal by Löwdin's method, and our own script averages over energy, so counts and shares are approximate.", "A shell's centre is the mean energy of the middle 80% of its filled states, over all its element's atoms, and its marks are the means around their 10% and 90% points. Its count includes its share of the bonds, so a formally empty shell has one too.", "What a shell has below the lowest energy that is counted, as in the 2s bands of N, O and F, is left out, so its count can be short.", "Energies are from the valence-band top, and states are counted down to −12 eV, or −17 for Ba 5p. A shell may have gaps between its marks, so its centre is a mean and needn't be a level. Weight in a distant band can pull a mark far out, and the centre too.", "The shares of the highest filled and the lowest empty state are means over any states that are degenerate with them. Those within 0.3 eV can differ, since a flatter band nearby can outweigh that state.", "The empty d shells of Ba and Sr are projected on for the shares, and not for the counts.", "The d shells of Ba and Sr are wide enough to take in part of the neighbours' states, so their weight in the filled states can be too high.", "These states are calculated without spin–orbit coupling, which would split Ba 5p.", "The remaining notes are on the crystal's structure and ground state.", "The gap in r²SCAN is typically 20 to 30% too narrow, by our tests."], "caution": "Some of these results are doubtful; see the notes after them.", "structure": {"cell": {"a": 6.794, "c": 11.163}, "sites": [["Ba", "1a", 0, 0, 0], ["Sr", "1b", 0, 0, 0.5], ["Sr", "1c", 0.5, 0.5, 0], ["Sr", "1d", 0.5, 0.5, 0.5], ["Sr", "8p", 0.1689, 0.3327, 0.2513], ["Al", "2e", 0.5, 0, 0], ["Al", "2f", 0.5, 0, 0.5], ["O", "8p", 0.1423, 0.3586, 0.6015], ["O", "8p", 0.1447, 0.3625, 0.8972], ["F", "2g", 0, 0, 0.2566], ["F", "2h", 0.5, 0.5, 0.2535]], "relaxed_in": "r²SCAN", "starting_structure": "a calculated one from the Materials Project"}, "values": {"filled_shells": {"Ba 5p": {"electrons_per_atom": 5.9, "centre_eV": -10.87, "lower_mark_eV": -11.1, "upper_mark_eV": -10.2}, "Al 3p": {"electrons_per_atom": 0.7, "centre_eV": -2.56, "lower_mark_eV": -2.9, "upper_mark_eV": -1.9}, "O 2p": {"electrons_per_atom": 5.3, "centre_eV": -1.59, "lower_mark_eV": -3.1, "upper_mark_eV": -0.5}, "F 2p": {"electrons_per_atom": 5.8, "centre_eV": -4.64, "lower_mark_eV": -4.9, "upper_mark_eV": -4.3}}, "shares_within_0.3_eV_of_the_valence_band_top_percent": {"O 2p": 94, "Sr 4d": 4, "the rest": 2}, "shares_within_0.3_eV_of_the_conduction_band_bottom_percent": {"Sr 4d": 12, "O 2p": 4, "Ba 5d": 1, "the rest": 83}, "shares_of_the_highest_filled_state_percent": {"O 2p": 97, "Sr 4d": 1, "the rest": 2}, "shares_of_the_lowest_empty_state_percent": {"Sr 4d": 7, "O 2p": 2, "Ba 5d": 1, "the rest": 90}}, "ground_state": {"method": "r²SCAN", "program": "our DFT code", "energy_above_hull_meV_per_atom": 1, "magnetic_order": "none"}, "notes_on_the_results": {"notes": ["The highest energy at which Ba 5p holds most of the states is −10.77 eV, and the next band begins 5.75 eV above that.", "The rest of the states lies in shells that aren't named, such as most elements' outer s, or in no orbital, as between the atoms. At the conduction-band bottom it is so large that the named shells are a poor description. Most metals' empty p shells aren't projected on, so their neighbours' counts and shares take in part of that weight."]}, "run_times": {"this_property": ["Our DFT code, r²SCAN single point with density of states, 2 runs (36 atoms, 48 k-points, 320-point k-mesh for the density of states): 85 to 91 s each on 16 vCPUs (AMD EPYC).", "Of these, the runs added for the analysis of the shells (methods run: r²SCAN) used 23 vCPU-minutes.", "Of these, the runs added for the analysis of the band edges (methods run: r²SCAN) used 24 vCPU-minutes.", "A calculation may also rest on runs that weren't added for it."]}}